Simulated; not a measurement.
{"formula": "SbOF3", "space_group": "P-1", "property": "spin–orbit splittings at the band edges", "method": {"name": "r²SCAN with spin–orbit coupling", "program": "dft", "known_error": "In our tests on 11 semiconductors with no atom heavier than tellurium, r²SCAN's split-off energies were typically 5% under the measured ones (in Carrier and Wei, arXiv:cond-mat/0403409), while its gaps are usually too narrow, and its spin splittings have had only one test against measurement (Sakano et al., arXiv:1205.3005)."}, "notes": ["The bands, and so the gap, were made self-consistent with spin–orbit coupling, with no atom moved.", "The crystal has an inversion, which with time reversal keeps every level twofold, so no band's spins are split.", "Coordinates of k are in the reciprocal axes of the conventional cell.", "The remaining notes are on the crystal's structure and ground state.", "The gap of a halide in r²SCAN+rVV10 is typically 25 to 35% too narrow, by our tests."], "caution": "The crystal's structure or ground state is in some doubt; see the notes after the results.", "structure": {"cell": {"a": 5.428, "b": 7.787, "c": 8.277, "alpha": 95.45, "beta": 115.01, "gamma": 100.42}, "sites": [["Sb", "2i", 0.0284, 0.0281, 0.2103], ["Sb", "2i", 0.0877, 0.3159, 0.5736], ["O", "2i", -0.1288, 0.1097, 0.6031], ["O", "2i", -0.0315, 0.2312, 0.3215], ["F", "2i", -0.0641, 0.1413, -0.0159], ["F", "2i", 0.2336, 0.559, 0.5191], ["F", "2i", 0.184, 0.4475, 0.8003], ["F", "2i", 0.3437, 0.1038, 0.9062], ["F", "2i", 0.4011, 0.1292, 0.2699], ["F", "2i", 0.4458, 0.2766, 0.6463]], "relaxed_in": "r²SCAN+rVV10", "starting_structure": "a calculated one from the Materials Project"}, "values": {"r²SCAN_gap_without_the_coupling_eV": 3.68, "r²SCAN_gap_with_the_coupling_eV": 3.69, "valence_top_at": "zone-boundary point k = (0, 0.5, 0)", "conduction_bottom_at": "Γ", "valence_spin_splitting_meV": 0, "valence_spin_splitting_coefficient_α_eV_Å": 0, "conduction_spin_splitting_meV": 0, "conduction_spin_splitting_coefficient_α_eV_Å": 0}, "ground_state": {"method": "r²SCAN+rVV10", "program": "dft", "energy_above_hull_meV_per_atom": 33, "magnetic_order": "none"}, "notes_on_the_results": {"notes": ["Without the coupling, neither edge is a threefold level that lies clear of the other bands, so no split-off energy is given.", "The remaining notes are on the crystal's structure and ground state.", "The crystal's relaxation moved far from the starting structure.", "Another structure of this formula, one built by analogy with a form of IOF₃, in space group P2_12_12_1, whose strongest bonds, judged by their lengths, form a three-dimensional network, lies 27 meV per atom below the crystal."]}, "run_times": {"this_property": ["r²SCAN single point (20 atoms, 40 k-points): 13 s on 4 vCPUs (AMD EPYC).", "r²SCAN single point (20 atoms, 140 k-points): 14 s on 16 vCPUs (AMD EPYC).", "r²SCAN single point with band energies, 2 runs (20 atoms, 40 k-points): 7 s (bands at 14 k-points) and 17 s (bands at 128 k-points) on 16 vCPUs (AMD EPYC).", "r²SCAN+SOC single point with band energies (20 atoms, 40 k-points, with a search for the band edges over many further k-points): 20 s on 16 vCPUs (AMD EPYC).", "Together these used 16 vCPU-minutes."]}}